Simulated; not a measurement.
{"formula": "Nd2MgCu2", "space_group": "P4/mbm", "property": "orbital make-up of the electronic states", "method": {"name": "r²SCAN, with Löwdin's projections of the states", "program": "our DFT code", "known_error": "In our tests on 61 crystals, our DFT code and VASP agreed within 0.05 eV on a centre and 1 point on a share nine times in ten, but another choice of orbitals often changes a share by 10 to 60% of itself, and typically moves a centre by 0.1 eV, or by 0.3 for an early metal's d and 0.7 for a metal's p."}, "notes": ["Our DFT code projects the states on free atoms' orbitals, made orthogonal by Löwdin's method, and our own script averages over energy, so counts and shares are approximate.", "A shell's centre is the mean energy of the middle 80% of its filled states, over all its element's atoms, and its marks are the means around their 10% and 90% points. Its count includes its share of the bonds, so a formally empty shell has one too.", "Energies are from the Fermi level, and states are counted down to −12 eV, or −17 for Nd 5d. A shell may have gaps between its marks, so its centre is a mean and needn't be a level. Weight in a distant band can pull a mark far out, and the centre too.", "Densities of states are of both spins, and are converged to about 5%, except beside narrow peaks and in dips. Those at the Fermi level are averaged over about 0.1 eV, so beside a steep edge they take in its tail.", "The rest of the states lies in shells that aren't named, such as most elements' outer s, or in no orbital, as between the atoms. Most metals' empty p shells aren't projected on, so their neighbours' counts and shares take in part of that weight.", "The d shell of Nd is wide enough to take in part of the neighbours' states, so its weight in the filled states and at the Fermi level can be too high.", "The remaining notes are on the crystal's structure and ground state.", "Nd is calculated as trivalent, with its 4f electrons held in the core, so their moment and levels are left out. Its PAW file is pslibrary's, regenerated with an added f projector that was set by agreement with VASP."], "structure": {"cell": {"a": 7.859, "c": 3.767}, "sites": [["Nd", "4g", 0.1711, 0.6711, 0], ["Mg", "2b", 0, 0, 0.5], ["Cu", "4h", 0.3801, 0.8801, 0.5]], "relaxed_in": "r²SCAN", "starting_structure": "a measured one from the Crystallography Open Database"}, "values": {"filled_shells": {"Nd 5d": {"electrons_per_atom": 2.6, "centre_eV": -1.77, "lower_mark_eV": -4.0, "upper_mark_eV": -0.2}, "Cu 3d": {"electrons_per_atom": 9.7, "centre_eV": -3.29, "lower_mark_eV": -3.7, "upper_mark_eV": -2.8}}, "states_at_the_fermi_level_per_eV_per_atom": 0.88, "mean_states_per_eV_per_atom_in_ranges_from_the_fermi_level": {"−1.5 to 0 eV": 0.55, "−0.3 to 0 eV": 0.78, "0 to 0.3 eV": 0.75, "0 to 1.5 eV": 0.75}, "shares_at_the_fermi_level_percent": {"Nd 5d": 68, "Cu 3d": 4, "the rest": 28}, "states_at_the_fermi_level_per_eV_per_atom_of_its_element": {"Nd 5d": 1.51, "Cu 3d": 0.081}}, "ground_state": {"method": "r²SCAN", "program": "our DFT code", "energy_above_hull_meV_per_atom": 0, "magnetic_order_without_4f_moments": "none"}, "notes_on_the_results": {"notes": ["Within 1.5 eV of the Fermi level the density of states, per eV and atom and averaged over about 0.1 eV, is highest (1.19) at +0.70 eV. It stays above half of that from −0.28 to +0.88 eV. Within 1.5 eV of the Fermi level it is lowest (0.21) at the lower end of that range."]}, "run_times": {"this_property": ["Our DFT code, r²SCAN single point with density of states (10 atoms, 250 k-points, 1,377-point k-mesh for the density of states): 22 s on 16 vCPUs (AMD EPYC)."]}}